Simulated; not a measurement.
{"formula": "Tl2PbHgBr6", "space_group": "R3", "property": "orbital make-up of the electronic states", "method": {"name": "r²SCAN+rVV10, with Löwdin's projections of the states", "program": "our DFT code", "known_error": "In our tests on 61 crystals, our DFT code and VASP agreed within 0.05 eV on a centre and 1 point on a share nine times in ten, but another choice of orbitals often changes a share by 10 to 60% of itself, and typically moves a centre by 0.1 eV, or by 0.3 for an early metal's d and 0.7 for a metal's p."}, "notes": ["Our DFT code projects the states on free atoms' orbitals, made orthogonal by Löwdin's method, and our own script averages over energy, so counts and shares are approximate.", "A shell's centre is the mean energy of the middle 80% of its filled states, over all its element's atoms, and its marks are the means around their 10% and 90% points. Its count includes its share of the bonds, so a formally empty shell has one too.", "Energies are from the valence-band top, and states are counted down to −17 eV. A shell may have gaps between its marks, so its centre is a mean and needn't be a level. Weight in a distant band can pull a mark far out, and the centre too.", "The shares of the highest filled and the lowest empty state are means over any states that are degenerate with them. Those within 0.3 eV can differ, since a flatter band nearby can outweigh that state.", "These states are calculated without spin–orbit coupling, which would split Br 4p, Hg 5d, Pb 6p and Tl 6p.", "The remaining notes are on the crystal's structure and ground state.", "With spin–orbit coupling a gap in r²SCAN+rVV10 is usually too narrow, so it needn't be nearer the real one than the gap without."], "caution": "Some of these results are doubtful; see the notes after them.", "structure": {"cell": {"a": 7.946, "c": 19.03}, "sites": [["Tl", "3a", 0, 0, 0], ["Tl", "3a", 0, 0, 0.4998], ["Pb", "3a", 0, 0, 0.7247], ["Hg", "3a", 0, 0, 0.2249], ["Br", "9b", 0.0744, 0.3322, 0.2968], ["Br", "9b", 0.0852, 0.7267, 0.8002]], "relaxed_in": "r²SCAN+rVV10", "starting_structure": "a calculated one from the Alexandria database"}, "values": {"filled_shells": {"Tl 6s": {"electrons_per_atom": 2.0, "centre_eV": -3.62, "lower_mark_eV": -4.6, "upper_mark_eV": -0.6}, "Tl 6p": {"electrons_per_atom": 0.8, "centre_eV": null, "lower_mark_eV": null, "upper_mark_eV": -1.4}, "Pb 6s": {"electrons_per_atom": 2.0, "centre_eV": -6.64, "lower_mark_eV": -8.2, "upper_mark_eV": -0.8}, "Pb 6p": {"electrons_per_atom": 1.4, "centre_eV": null, "lower_mark_eV": null, "upper_mark_eV": -1.5}, "Hg 5d": {"electrons_per_atom": 10.0, "centre_eV": -6.0, "lower_mark_eV": -6.2, "upper_mark_eV": -4.9}, "Br 4p": {"electrons_per_atom": 5.4, "centre_eV": -1.79, "lower_mark_eV": -4.0, "upper_mark_eV": -0.7}}, "shares_within_0.3_eV_of_the_valence_band_top_percent": {"Br 4p": 77, "Pb 6s": 14, "Hg 5d": 5, "Tl 6s": 2, "Tl 6p": 1, "Pb 6p": 1, "the rest": 1}, "shares_within_0.3_eV_of_the_conduction_band_bottom_percent": {"Br 4p": 26, "Pb 6p": 21, "Tl 6p": 2, "the rest": 51}, "shares_of_the_highest_filled_state_percent": {"Br 4p": 77, "Pb 6s": 15, "Hg 5d": 6, "the rest": 1}, "shares_of_the_lowest_empty_state_percent": {"Pb 6p": 24, "Br 4p": 23, "Tl 6p": 1, "the rest": 51}}, "ground_state": {"method": "r²SCAN+rVV10", "program": "our DFT code", "energy_above_hull_meV_per_atom": 66, "magnetic_order": "none"}, "notes_on_the_results": {"notes": ["Part of Tl 6p lies far down, among the s bands, which pull its lower mark down to −14.3 eV, and can pull its centre too, which comes out at −4.08 eV, so neither is given as a value.", "Part of Pb 6p lies far down, among the s bands, which pull its lower mark down to −14.2 eV, and can pull its centre too, which comes out at −4.23 eV, so neither is given as a value.", "The rest of the states lies in shells that aren't named, such as most elements' outer s, or in no orbital, as between the atoms. At the conduction-band bottom it is so large that the named shells are a poor description. Most metals' empty p shells aren't projected on, so their neighbours' counts and shares take in part of that weight.", "The remaining notes are on the crystal's structure and ground state.", "Spin–orbit coupling narrows the gap in r²SCAN+rVV10 little, if at all. In our tests on such compounds of Pb, Bi or Po, that gap was typically 20 to 30% narrower than HSE06's, which may itself be too wide."]}, "run_times": {"this_property": ["Our DFT code, r²SCAN+rVV10 single point with density of states (10 atoms, 4×4×4 k-mesh, 9×9×9 k-mesh for the density of states): 17 s on 16 vCPUs (AMD EPYC)."]}}